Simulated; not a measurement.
{"formula": "LiHo3Ge2O8F2", "space_group": "C2/c", "property": "point defect", "of": {"defect": "interstitial H"}, "method": {"name": "r²SCAN supercell at one k-point, searched from several starting structures in PBEsol, relaxed in VASP, given its energies by single points in our DFT code, corrected for its size, and set against HSE06's band edges", "program": "VASP 6.6.1 for the supercells' structures, with our DFT code for their energies, our DFT code for the band edges and the permittivity, and pydefect 0.10.1 for the correction", "known_error": "Hydrogen's levels were 0.07 eV from measured ones on average in eight semiconductors, though in wide gaps it came out deep where a shallow state is also seen; formation energies were 0.5 eV off for Schottky and Frenkel pairs, nearly all in halides, and a like calculation of neutral oxygen vacancies was 0.8 eV off. All those tests but the oxygen vacancies' had VASP's energies for the supercells, and not our DFT code's. The cells weren't relaxed again in our DFT code, which would usually change the energies only slightly."}, "notes": ["Charges from +1 to −1 were calculated, in a supercell of 96 atoms whose images lie 11.6 Å apart. There, at one mean-value k-point, away from Γ, VASP relaxed eleven defect structures with PBEsol, and then, with r²SCAN, the best at each charge that the defect held. A relaxation stops, often at its first step in the second functional, once it is predicted to gain under 4 meV more in the first or 8 meV in the second, and that gain is counted. One that runs out of steps may have up to 50 meV left. The size correction (after Kumagai and Oba) uses a static permittivity of 11.4 to 16.5 by axis.", "Aligned by the mean electrostatic potential, HSE06's valence-band top lies 0.78 eV below r²SCAN's, and its conduction-band bottom 0.32 eV above r²SCAN's, whose gap is 5.08 eV with the supercell's settings. The 4f electrons of Ho are held in the core, so any band edge, level or trapping that they would bring is left out. Unless it is said below, a deep level stays put while those edges move, so its depth changes by that edge's shift.", "Only its likeliest places were calculated, so a lower one may have been missed. Only the nearest neighbours are listed, so longer bonds may be left out. HSE06 often makes so wide a gap too narrow, by a few tenths of an eV or, in the widest, by over 2 eV, so levels may lie further from one edge or both than is given, and one just inside the true gap may be missed. The edges' error also passes into the formation energies of charged states, and of those with a shallow or localised carrier.", "The remaining notes are on the crystal's structure and ground state.", "Ho is calculated as trivalent, with its 4f electrons held in the core, so their moment and levels are left out. Its PAW file is pslibrary's, regenerated with an added f projector that was set by agreement with VASP.", "The gap in r²SCAN is usually too narrow, but the 4f levels that are left out, above all Pr's and Tb's, can really lie inside a wide gap, and make the real one narrower still."], "structure": {"cell": {"a": 17.533, "b": 5.04, "c": 11.574, "beta": 130.71}, "sites": [["Li", "4c", 0.25, 0.25, 0], ["Ho", "4e", 0, 0.7104, 0.25], ["Ho", "8f", 0.1212, 0.2939, 0.1496], ["Ge", "8f", 0.1455, 0.2645, 0.4901], ["O", "8f", 0.0329, 0.4229, 0.4283], ["O", "8f", 0.1321, 0.0796, 0.9756], ["O", "8f", 0.1556, 0.4313, 0.3665], ["O", "8f", 0.2285, 0.4055, 0.6712], ["F", "8f", 0.0701, 0.0929, 0.6676]], "relaxed_in": "r²SCAN", "starting_structure": "a measured one from the Crystallography Open Database"}, "values": {"host_band_gap_eV": 6.18, "stable_charges": [1, -1], "transition_levels": [{"charges": "+1/-1", "above_valence_band_eV": 4.19, "below_conduction_band_eV": 1.99}], "formation_energy_with_fermi_level_at_valence_band_top_eV": {"+1": -2.48, "0": 2.68, "-1": 5.91}, "formation_energy_with_fermi_level_in_mid_gap_eV": 0.61, "growth_for_these_energies": {"favours_the_defect": "most", "chemical_potentials_from_elements_at_0_K_eV": {"H": -0.71}, "in_equilibrium_with": ["H₂ gas at 1000 K and 1 bar"]}}, "ground_state": {"method": "r²SCAN", "program": "our DFT code", "energy_above_hull_meV_per_atom": 7, "magnetic_order_without_4f_moments": "none"}, "notes_on_the_results": {"notes": ["The formation energies and levels are from single points in our DFT code with r²SCAN, at the same k-point, on the structures that VASP relaxed: the perfect cell's and the defect's at charges of +1, 0 and −1. The elements' energies are our DFT code's too, as the chemical potentials are. The structures, the spins and the orbitals that decide which states count are VASP's. So are r²SCAN's own gap and band edges above. Our DFT code holds the 4f electrons of Ho in the core too, with an f projector that was set by agreement with VASP.", "The level (+1/−1) takes more than one electron at once (negative U), and there the charge 0 lies 0.97 eV higher.", "At a charge of +1, it has 1 O at 1.01 Å. At a charge of −1, it has 1 Ge at 1.73 Å and 1 Ho at 2.10 Å.", "H₂ is taken as no richer than at 1000 K and 1 bar, and all else is at 0 K. Steam and hydrogen's other gaseous compounds are counted only as solids at 0 K, so in a crystal that hydrogen reduces easily the true formation energy is higher. With the Fermi level less than 2.48 eV above the valence-band top, or less than 0.27 eV below the conduction-band bottom, its energy is below zero, so it would form until it had pushed the Fermi level back."]}, "run_times": {"this_property": ["Our DFT code, r²SCAN single point (32 atoms, 24 k-points): 35 s on 4 vCPUs (Intel Xeon).", "Our DFT code, HSE06 single point (32 atoms, 24 k-points): 2.0 min on 16 vCPUs (AMD EPYC).", "Our DFT code, r²SCAN single point with band energies (32 atoms, 72 k-points, bands at 4 k-points): 17 s on 16 vCPUs (Intel Xeon).", "Our DFT code, r²SCAN DFPT Γ-point phonons, permittivity and Born charges with their ground state (32 atoms, 24 k-points, 24-point k-mesh for the field's response in a reduced basis): 26 min on 16 vCPUs (Intel Xeon).", "pydefect, finite-size charge corrections, 11 runs: 2 to 3 s each on 4 vCPUs, summing to 25 s.", "Our DFT code, r²SCAN single point, 4 runs (1 k-point): from 7 s (96 atoms) to 56 s (97 atoms, charged cell) on 16 vCPUs (Intel Xeon), summing to 2.6 min.", "Its runs, timed or not, include those on the perfect crystal, and any on an element, but not those behind its hull of competing phases."]}}